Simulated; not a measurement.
{"formula": "Sr2Eu2SnF10", "space_group": "I4/mmm", "property": "Mössbauer parameters", "of": {"nucleus": "151Eu"}, "method": {"name": "r²SCAN", "program": "dft", "known_error": "In our tests its isomer shifts missed 26 measured ones by 1.3 mm/s on average, of a range of 14."}, "notes": ["The parameters are for atoms at rest. Velocities are for the γ ray of 21.54 keV. The coupling is eQVzz, for the ground level's tabulated quadrupole moment Q of +903 mb (Stone, IAEA, INDC(NDS)-0833, 2021).", "The isomer shift is against EuF₃, from the density at the nucleus by a straight line that is fitted to the measured shifts of 26 sites. It spreads the shifts of Eu(II) about half as widely again as they are measured. For Eu(III) it has held only in oxides and a fluoride. Beside Cl and Br, r²SCAN left that ion partly divalent, and its shift 4 mm/s too low. We haven't compared this nucleus's calculated couplings with measured ones.", "Spin–orbit coupling is left out, which can move the gradients at and beside Eu and Sn. In our tests it moved some heavy elements' by next to nothing, and Bi's in Bi₂Se₃ by over half.", "The gradients are those of the magnetic state, whose order, uneven filling of the orbitals or slight distortion can give a site a gradient or an asymmetry that the structure's symmetry forbids.", "In a metal, Eu that is really trivalent or of intermediate valence can come out too nearly divalent, with a shift that is several mm/s too low.", "The line was fitted to shifts from −13.6 to +0.8 mm/s, so one outside that range may be further off.", "The remaining notes are on the crystal's structure and ground state.", "r²SCAN can make the volume of a compound of divalent Eu 5% too small.", "Going by its formulas, the lowest mixture of competing phases holds more trivalent Eu than the crystal does. r²SCAN binds that ion too weakly, and so puts the crystal too low against that mixture, by up to about 40 meV per atom.", "r²SCAN can choose the wrong magnetic order in a metal."], "caution": "Some of these results are doubtful; see the notes after them.", "values": {"sites": {"Eu": {"isomer_shift_mm_per_s": -14.1, "quadrupole_coupling_mm_per_s": 0.12, "Vzz_1e21_V_per_m2": 0.095, "asymmetry": 0, "Vzz_axis": "along c"}}}, "structure": {"cell": {"a": 4.104, "c": 29.018}, "sites": [["Sr", "4e", 0, 0, 0.2002], ["Eu", "4e", 0, 0, 0.3999], ["Sn", "2a", 0, 0, 0], ["F", "4d", 0, 0.5, 0.25], ["F", "8g", 0, 0.5, 0.0511], ["F", "8g", 0, 0.5, 0.1505]], "relaxed_in": "r²SCAN", "starting_structure": "a calculated one, made by putting other elements into a structure from the Materials Project or the Crystallography Open Database and relaxing it with the learned potential PET-OMat"}, "ground_state": {"method": "r²SCAN", "program": "dft", "energy_above_hull_meV_per_atom": 118, "magnetic_order": "ferromagnetic", "kind_of_order_is_decided_in_this_method": false}, "notes_on_the_results": {"notes": ["At Eu, a coarser mesh of k-points changes the quadrupole coupling by 0.01 mm/s.", "No hyperfine field is given, since in our tests at Eu and Gd its contact part was 3 to 8 times the whole measured field.", "The remaining notes are on the crystal's structure and ground state.", "The magnetic order is undecided, since the lowest states are too close to rank with confidence.", "r²SCAN puts europium's filled 4f states too high, which often closes a gap, and then makes its magnetic order unreliable. In that functional the crystal's electrons nearly fill whole bands, so the real one may well be a semiconductor.", "Spin–orbit coupling takes the ground state's density of states at the Fermi level from 0.22 to 0.80 per eV per atom. So large a change may come from a sharp peak, and is then unreliable."]}, "run_times": {"this_property": ["r²SCAN single point with electric field gradients, 2 runs (15 atoms, spin-polarised): 29 s (400 k-points) and 2.2 min (1,024 k-points) on 16 vCPUs (Intel Xeon)."]}}